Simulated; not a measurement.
{"step": "a step that breaks O135–Si169 and forms Hf46–O98 and Hf49–H263, which the search gave in place of the O vacancy + H₂ → 2 H on its cations", "site": "a vacancy of O", "place": "0.7 Å into the orthorhombic HfO₂ from interface 1, orthorhombic HfO₂(100) under amorphous SiO₂", "stack": "orthorhombic HfO₂(100) on amorphous SiO₂", "model": "The clean cell has 261 atoms and is 11.3 × 11.3 Å in the plane. It repeats 13 Å of orthorhombic HfO₂ and 13 Å of amorphous SiO₂, with no vacuum. The periodic stack has 13 Å of orthorhombic HfO₂(100), at its own lattice, and 13 Å of amorphous SiO₂, with two abrupt interfaces and no hydrogen. The crystal's longest axis is normal to the interfaces, so it is polarised along them, and not across them. The glass was melted and quenched between the crystal's faces, with springs to keep the crystal whole, on the learned potential NEP89, and then annealed on the learned potential PET-MAD, while a restraint kept the layers from polarising along the normal. This one was chosen from 8 that r²SCAN relaxed, by their energies, gaps, built-in fields and odd coordinations. r²SCAN aged it by keeping whichever of 210 local disturbances lowered it, and relaxed its atoms and its period. It is one model of many possible local structures.", "method": "Plane-wave PAW DFT in our DFT code, with waves that fade out about a cutoff of 510 eV and end at 561, the one k-point (¼, ¼, ¼) and 0.01 eV of Gaussian smearing. A model of springs sketched routes for this step, with its possible partners and the sides from which they meet. PET-MAD and another learned potential followed those, and proposed 1 route. The meta-GGA r²SCAN took a single point at each one's top, and relaxed the ends of each, with all atoms free in a fixed lattice. It ran a climbing-image nudged elastic band of five inner images on 1 of them. The screened hybrid HSE06 then relaxed that route's ends and band again. The values in the double range-separated hybrid HISS are single points on HSE06's structures. The values in r²SCAN+rVV10 and the GGA RPBE are single points on r²SCAN's structures. The periodic images of each stage's fitted dipole are removed by this study's own model of layered dielectrics. Every functional's start, top and end were solved with a search for lower electronic states. This is one step at one site of one model, and another mechanism can be lower. The energies have no vibrations, tunnelling or temperature.", "known_errors": "Against 10 measured activation energies of H₂'s reaction with dangling bonds and of the H's loss, with zero-point terms, HSE06 was 0.35 eV off on average (16% of their size). That missed our marks, but beat predicting no change between like cases. The others' mean misses were: HISS 0.36 eV (17%), r²SCAN 0.39 eV (18%). At the Si and Ge of a channel, its barriers counted from H₂ in the gas were on average 0.33 eV too low (21%), and its energies to free an H atom 0.48 eV too high (18%). Some of the measured barriers count from H₂ dissolved in the oxide, which could move that first error by 0.1 eV (6%) either way. Those are all in Si, SiGe, SiC or SiO₂, and no other material's, passivant's or step's energy was checked. In 162 cases drawn at random, a wider search from another seed found a top over 0.1 eV lower in r²SCAN for 11, by up to 1.05 eV (65% of its barrier). In 124 cases, VASP's r²SCAN barrier on the same structures differed by 0.01 eV on average (0.9%). A site alone was relaxed once from the clean stack's structure, with no search for lower forms. ", "notes": ["The path was begun for the named step, so a more direct one between these ends can be much lower.", "In HSE06 and r²SCAN the step between the relaxed ends differs from its name, as O135–Si169 also breaks and H262–H263 is parted at both ends.", "In HSE06 and r²SCAN the start reacted as it relaxed, so it was relaxed again with Hf45–H262 and Hf49–H263 held apart, at about a learned potential's distance. It is no minimum, and energies that count from it depend on that distance.", "In HSE06 and r²SCAN the program warned that the band's barrier is doubtful.", "In HSE06 and r²SCAN no point of the path is higher than its start, which stands for the top."], "conventions": "The reaction energy is the end's less the start's. Each is this route's own local minimum, with the reactants or the products side by side, and their lowest form can lie well under it. Atoms keep their numbers in the clean stack, but for added ones and the site's own H, which follow those, and z runs across the layers. Each near atom is given in one periodic image, so a bond may cross the cell's edge. An IAO charge is an atom's charge in our DFT code's intrinsic atomic orbitals.", "bonds_in_HSE06": {"broken": ["O135–Si169"], "formed": ["Hf46–O98", "Hf49–H263"]}, "barrier_eV": {"HSE06": 0.0, "HISS": 0.0, "r²SCAN": 0.0, "r²SCAN+rVV10": 0.0, "RPBE": 0.0}, "reverse_barrier_eV": {"HSE06": 1.16, "HISS": 1.26, "r²SCAN": 1.21, "r²SCAN+rVV10": 1.2, "RPBE": 1.05}, "reaction_energy_eV": {"HSE06": -1.16, "HISS": -1.26, "r²SCAN": -1.21, "r²SCAN+rVV10": -1.2, "RPBE": -1.05}, "eV over the neutral site alone and H₂ in the gas": {"start": {"HSE06": -0.18, "HISS": -0.21, "r²SCAN": -0.22, "r²SCAN+rVV10": -0.34, "RPBE": 0.16}, "top": {"HSE06": -0.18, "HISS": -0.21, "r²SCAN": -0.22, "r²SCAN+rVV10": -0.34, "RPBE": 0.16}, "end": {"HSE06": -1.34, "HISS": -1.47, "r²SCAN": -1.43, "r²SCAN+rVV10": -1.54, "RPBE": -0.89}}, "agreement_of_the_functionals": {"spread_of_the_barrier": "0.00 eV, where HSE06's barrier is 0.00 eV", "all_give_the_reaction_energy_one_sign": true}, "paths": {"HSE06": {"distance_along_it_angstrom": [0.0, 0.58, 1.07, 1.58, 2.11, 2.7, 3.21], "uncorrected_energy_eV": [0.0, -0.54, -0.69, -0.81, -0.97, -1.11, -1.16], "lengths_angstrom": {"Hf45–H262": [2.25, 2.04, 1.96, 1.93, 1.91, 1.91, 1.91], "Hf46–O98": [2.98, 2.96, 2.92, 2.82, 2.69, 2.59, 2.52], "Hf49–H263": [2.59, 2.03, 1.9, 1.87, 1.86, 1.87, 1.89], "O135–Si169": [1.85, 1.91, 2.07, 2.46, 2.75, 2.92, 3.04], "H262–H263": [1.91, 1.97, 1.87, 1.81, 1.73, 1.74, 1.76]}}, "r²SCAN": {"distance_along_it_angstrom": [0.0, 0.57, 1.07, 1.66, 2.12, 2.69, 3.23], "uncorrected_energy_eV": [0.0, -0.54, -0.71, -0.89, -1.03, -1.17, -1.21], "lengths_angstrom": {"Hf45–H262": [2.25, 2.04, 1.96, 1.92, 1.91, 1.91, 1.9], "Hf46–O98": [2.99, 2.98, 2.94, 2.82, 2.72, 2.62, 2.56], "Hf49–H263": [2.59, 2.03, 1.9, 1.87, 1.86, 1.87, 1.89], "O135–Si169": [1.86, 1.91, 2.07, 2.54, 2.76, 2.92, 3.05], "H262–H263": [1.9, 1.97, 1.87, 1.79, 1.73, 1.73, 1.74]}}}, "hydrogen's_vibrations_in_r²SCAN": {"moving_atoms_with_all_others_held": ["H263"], "harmonic_modes_per_cm": {"start": [456, 1028, 1604], "top": [456, 1028, 1604], "end": [775, 919, 1950]}, "zero_point_energy_to_add_eV": {"barrier": {"H": 0.0, "D": 0.0}, "reverse_barrier": {"H": -0.035, "D": -0.024}, "reaction_energy": {"H": 0.035, "D": 0.024}}}, "electrons_in_HSE06": {"gap of orthorhombic HfO₂, eV": 6.03, "start": {"iao_charges": {"H262": -0.28, "H263": -0.27, "Hf45": 1.39, "Hf49": 1.63}, "localised orbitals over the valence edge of orthorhombic HfO₂": [{"eV": 0.12, "spin": "both", "filling": 1.0, "largest_shares": {"O199": 0.15, "H263": 0.1, "H262": 0.08, "O100": 0.05}}, {"eV": 1.9, "spin": "both", "filling": 1.0, "largest_shares": {"H262": 0.34, "H263": 0.23, "Hf45": 0.06}}, {"eV": 6.23, "spin": "both", "filling": 0.0, "largest_shares": {"Hf45": 0.12, "H263": 0.08, "Hf49": 0.06, "Hf50": 0.05}}]}, "top": {"iao_charges": {"H262": -0.28, "H263": -0.27, "Hf45": 1.39, "Hf49": 1.63}, "localised orbitals over the valence edge of orthorhombic HfO₂": [{"eV": 0.12, "spin": "both", "filling": 1.0, "largest_shares": {"O199": 0.15, "H263": 0.1, "H262": 0.08, "O100": 0.05}}, {"eV": 1.9, "spin": "both", "filling": 1.0, "largest_shares": {"H262": 0.34, "H263": 0.23, "Hf45": 0.06}}, {"eV": 6.23, "spin": "both", "filling": 0.0, "largest_shares": {"Hf45": 0.12, "H263": 0.08, "Hf49": 0.06, "Hf50": 0.05}}]}, "end": {"iao_charges": {"H262": -0.22, "H263": -0.27, "Hf45": 1.39, "Hf49": 1.58}, "localised orbitals over the valence edge of orthorhombic HfO₂": [{"eV": 1.28, "spin": "both", "filling": 1.0, "largest_shares": {"H262": 0.24, "H263": 0.24, "O229": 0.07, "Hf45": 0.06}}]}}, "ends_in_HSE06": {"start": [{"atom": "H262", "bonds_angstrom": {"Hf50": 1.979, "Hf45": 2.246}, "bond_angles_degrees": [103.4]}, {"atom": "H263", "bonds_angstrom": {"Hf45": 1.882}}, {"atom": "Hf45", "bonds_angstrom": {"H263": 1.882, "O100": 2.095, "O127": 2.106, "O134": 2.135, "O117": 2.217, "O101": 2.228, "H262": 2.246, "O225": 2.331}}, {"atom": "Hf49", "bonds_angstrom": {"O229": 1.982, "O126": 2.068, "O132": 2.08, "O115": 2.173, "O250": 2.365, "O106": 2.444, "O205": 2.568}}], "end": [{"atom": "H262", "bonds_angstrom": {"Hf45": 1.912, "Hf50": 1.933}, "bond_angles_degrees": [119.6]}, {"atom": "H263", "bonds_angstrom": {"Hf45": 1.886, "Hf49": 1.895}, "bond_angles_degrees": [150.9]}, {"atom": "Hf45", "bonds_angstrom": {"H263": 1.886, "H262": 1.912, "O100": 2.042, "O134": 2.129, "O127": 2.163, "O101": 2.253, "O117": 2.256, "O225": 2.38}}, {"atom": "Hf49", "bonds_angstrom": {"H263": 1.895, "O229": 2.019, "O126": 2.065, "O132": 2.128, "O115": 2.229, "O205": 2.434, "O250": 2.484, "O106": 2.524}}]}, "near_atoms_in_HSE06_angstrom": {"start": {"H263": [0.0, 0.0, 0.0], "Hf45": [-1.73, 0.7, -0.24], "H262": [-1.14, -0.85, 1.27], "O100": [-0.69, 0.9, -2.05], "O115": [2.07, 0.35, -1.05], "O127": [-1.95, -1.32, -0.8], "Hf50": [-0.67, -2.42, 0.16], "O196": [1.05, -2.02, 1.2], "Hf49": [1.76, 1.84, 0.51], "O105": [0.89, -2.02, -1.39], "O229": [0.72, 1.52, 2.17], "O126": [0.35, 2.94, -0.53], "O205": [2.81, -0.26, 1.57], "O225": [-2.02, 2.42, 1.3], "Si159": [0.43, -2.08, 2.74], "Si176": [-0.07, 0.81, 3.38], "O134": [-3.34, 0.42, 1.13], "O244": [-1.66, 0.71, 3.13], "O138": [0.42, -0.72, 3.58], "O117": [-2.47, 2.51, -1.28], "O101": [-3.54, 0.29, -1.47], "O135": [-0.93, -2.93, 2.4], "Si177": [-2.85, 1.43, 2.31], "O106": [3.22, 2.59, -1.3], "O132": [3.52, 2.39, 1.47], "O250": [1.78, 4.09, 1.22], "Hf46": [-2.86, 3.95, 0.1], "Si169": [-1.36, -4.65, 1.86], "O98": [-5.03, 3.3, -1.84]}, "top, those over 0.1 Å from the start": {}, "end, those over 0.1 Å from the start": {"H263": [-0.03, 1.06, 0.59], "Hf45": [-1.66, 0.59, -0.23], "H262": [-0.24, -0.63, 0.15], "O100": [-0.6, 0.82, -1.96], "O127": [-2.11, -1.49, -0.61], "Hf50": [-0.6, -2.53, 0.18], "O196": [1.24, -2.1, 1.2], "O229": [0.99, 1.91, 2.42], "O126": [0.49, 3.04, -0.66], "O205": [2.81, -0.11, 1.46], "O225": [-2.1, 2.41, 1.24], "Si159": [0.51, -1.81, 2.67], "Si176": [0.15, 1.02, 3.44], "O134": [-3.2, 0.28, 1.21], "O244": [-1.41, 0.79, 3.04], "O138": [0.79, -0.47, 3.51], "O117": [-2.39, 2.43, -1.32], "O135": [-0.98, -2.04, 2.13], "Si177": [-2.72, 1.38, 2.32], "O250": [1.76, 4.24, 1.2], "Hf46": [-3.03, 3.82, -0.02], "Si169": [-1.53, -5.01, 1.73], "O98": [-4.83, 3.34, -1.71]}}, "run_times": ["r²SCAN relaxation in our DFT code (261 atoms): 95 s on 16 vCPUs (AMD EPYC).", "r²SCAN single point with a search for lower states in our DFT code, 3 runs (261 to 262 atoms): 261 to 643 s each on 16 vCPUs (AMD EPYC, Intel Xeon).", "sketches of the reaction's routes from a model of springs: 6 s on 2 vCPUs (AMD EPYC).", "searches for saddles and their ends with a learned potential, and not DFT (262 atoms): 22 s on one shared H100.", "search of the reaction's routes with the learned potential PET-MAD (262 atoms): 1,001 s on 16 vCPUs (AMD EPYC).", "r²SCAN single point in our DFT code (262 atoms): 206 s on 16 vCPUs (AMD EPYC 9755).", "r²SCAN relaxation of a reaction's end in our DFT code, 4 runs (260 to 262 atoms): 227 to 2,712 s each on 16 vCPUs (AMD EPYC, Intel Xeon).", "r²SCAN elastic band in our DFT code (262 atoms): 1,969 s on 32 vCPUs (Intel Xeon).", "r²SCAN single point with a search for lower states in our DFT code (260 atoms): 29 s on one H100.", "HSE06 relaxation in our DFT code (261 atoms): 481 s on 32 vCPUs (AMD EPYC).", "HSE06 single point with a search for lower states in our DFT code (261 atoms): 63 s on one H200.", "HSE06 relaxation of a reaction's end in our DFT code, 4 runs (260 to 262 atoms): 19 to 30 s each on one H100.", "HSE06 elastic band in our DFT code (262 atoms): 61 s on one H100.", "HSE06 single point with a search for lower states in our DFT code, 3 runs (260 to 262 atoms): 61 to 76 s each on one H100.", "HISS single point with a search for lower states in our DFT code, 3 runs (260 to 262 atoms): 77 to 95 s each on one H100.", "HISS single point with a search for lower states in our DFT code (261 atoms): 75 s on one H200.", "RPBE single point with a search for lower states in our DFT code, 2 runs (262 atoms): 148 to 149 s each on 16 vCPUs (AMD EPYC).", "RPBE single point with a search for lower states in our DFT code, 2 runs (260 to 261 atoms): 12 to 19 s each on one H100.", "r²SCAN+rVV10 single point with a search for lower states in our DFT code, 2 runs (262 atoms): 274 to 335 s each on 16 vCPUs (AMD EPYC).", "r²SCAN+rVV10 single point with a search for lower states in our DFT code, 2 runs (260 to 261 atoms): 14 to 26 s each on one H100.", "r²SCAN displacements of hydrogen in our DFT code, 2 runs (262 atoms): 223 to 680 s each on 16 vCPUs (AMD EPYC, Intel Xeon)."]}